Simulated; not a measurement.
{"formula": "YSc2MgC", "space_group": "P4/mmm", "property": "optical response and colour of a metal", "method": {"name": "r²SCAN", "program": "dft", "known_error": "In our tests on 21 metals, its reflectance near 633 nm missed the measured one by 4 percentage points in the median, but by 19 to 28 in copper, TiN and AuAl₂, and in an earlier test by 38 in VN."}, "notes": ["The spectrum is that of independent particles, without local fields or spin–orbit coupling. The free electrons' damping isn't calculated, but taken as 0.1 eV. The transitions between bands are smeared by 0.1 eV, and their lifetimes, which would smooth peaks and dips, are left out.", "A reflectance is a flat surface's at normal incidence, and the colour is that of its mirror reflection in daylight. They and ε are means over polarisations. The film is free-standing and has that mean ε, and the sunlight is AM1.5G. The sphere is far smaller than the wavelength, and a value for a range is a mean over photon energy. The dip is the lowest clear local minimum from 390 to 750 nm, and its place is only rough.", "The lowest plasmon is taken as the first energy at which ε₁ rises through zero with an ε₂ under 2, or under 5 if that zero is sharp. The strongest peak of energy loss can lie far higher. Over 8 eV ε₁ often grazes zero, so the plasmon can be many eV wide, and another zero could have counted. Its energy hasn't been tested against measurement."], "values": {"unscreened_plasma_energy_of_free_electrons_eV": 2.32, "least_unscreened_plasma_energy_over_polarisations_eV": 1.51, "polarisation_of_plasmon_and_onset": "across c", "lowest_plasmon_eV": 12.52, "interband_onset_eV": null, "reflectance_percent": {"450 nm": 48, "550 nm": 49, "633 nm": 43, "650 nm": 43}, "permittivity_at_633_nm": {"ε1": 6.3, "ε2": 14}, "dip_in_reflectance": {"wavelength_nm": 420, "reflectance_percent": 42}, "interband_ε2": {"0.5 eV": 18, "0.75 eV": 16, "1 eV": 15, "1.25 eV": 17, "1.5 eV": 18, "2 eV": 14, "3 eV": 11, "5 eV": 7.4}, "colour_CIELAB": {"L*": 74, "a*": -6, "b*": 0, "C*": 6}, "sunlight_absorbed_by_an_opaque_piece_percent": 53, "daylight_through_a_10_nm_film_percent": 27, "width_of_hyperbolic_range_eV": 0.0, "absorption_of_a_small_sphere_in_water_um2_per_um3": {"400 to 700 nm": 17, "700 to 1350 nm": 5.9}, "mean_interband_ε2_from_800_to_2500_nm": 17}, "structure": {"cell": {"a": 4.597, "c": 5.037}, "sites": [["Y", "1a", 0, 0, 0], ["Sc", "2e", 0, 0.5, 0.5], ["Mg", "1c", 0.5, 0.5, 0], ["C", "1b", 0, 0, 0.5]], "relaxed_in": "r²SCAN", "starting_structure": "a calculated one from the Alexandria database"}, "ground_state": {"method": "r²SCAN", "program": "dft", "energy_above_hull_meV_per_atom": 35, "magnetic_order": "none"}, "notes_on_the_results": {"notes": ["The free electrons' plasma energy is 2.32 eV (2.6 across c and 1.5 along c). The plasmon is given for light polarised across c, where the crystal conducts best. That polarisation's ε₁ first rises through zero at 0.78 eV, but with an ε₂ of 17 that is too damped to count as a plasmon. The lowest zero that is sharp, or has little loss, is the plasmon at 12.52 eV. By axis, the lowest plasmons are: none under 8 eV (a zero at 0.78 eV is too damped) across c and 6.29 eV (a zero at 0.24 eV is too damped) along c.", "Up to 8 eV, the mean ε₂ of the transitions between bands has local peaks of 18 at 1.4 eV, 19 at 2.3 eV and 7.7 at 4.9 eV. For light polarised across c, the ε₂ of the transitions between bands is already over 1 at 0.3 eV, the lowest energy that is looked at, so no onset is given. A clear window, in which it stays under 1 just above the plasmon, is looked for only where the plasmon lies under 5 eV.", "At 633 nm, depending on the polarisation, it reflects 41% across c and 47% along c, a contrast of 5 points by the unrounded values.", "Between 0.5 and 5 eV, a small sphere of it in water absorbs with its most prominent peak at 3.88 eV, where its cross-section for each volume is 75 μm² per μm³ and ε is −3.3 + 4.9i for the polarisation that absorbs most. The sphere's plasmon needs ε₁ near −3.5 and a small ε₂.", "From 4.94 eV to 5.54 eV, ε₁ is negative for one polarisation and positive for another, and that is the widest of several such stretches. But to count as hyperbolic it has to be larger in size than ε₂ in both, and no such range is 0.05 eV wide. Within that stretch it comes nearest at 5.08 eV, where ε is −1.4 + 7.6i across c and 1.1 + 5.2i along c."]}, "run_times": {"this_property": ["r²SCAN single point with independent-particle optics (5 atoms, 588 k-points, 294-point k-mesh for the optics, 70 bands, k·p interpolation between the k-points): 31 s on 4 vCPUs (AMD EPYC)."]}}